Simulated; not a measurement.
{"formula": "Ba6SbS4", "space_group": "Cmcm", "property": "Bader charges", "method": {"name": "r²SCAN+rVV10, with Bader's analysis of the density", "program": "our DFT code", "known_error": "In our tests on over 100 crystals, our DFT code's and VASP's mean charges of an element differed by 0.01 e in the median, and by about 0.3 e at most, in perchlorates, where our DFT code's match a calculation with all the electrons."}, "notes": ["Sites are numbered by element in the order of the structure's list, and are given only where an element's atoms differ by 0.05 e or more.", "A Bader charge is not an oxidation state: in a salt it's usually smaller, and in an alloy it also counts how the atoms share the space.", "Our own script averages the atoms' charges, and gives any maximum of the density on a bond between two like atoms of a non-metal or metalloid to those atoms.", "Electrons between the atoms, as in an electride, count as an atom's unless the density has a maximum there.", "The values leave out spin–orbit coupling.", "The remaining notes are on the crystal's structure and ground state.", "r²SCAN+rVV10 can give a metal moments that are too large, or that the real one lacks, and can choose the wrong order."], "caution": "The crystal's structure or ground state is in some doubt; see the notes after the results.", "values": {"mean_charges_e": {"Ba": 1.33, "Sb": -1.9, "S": -1.48}, "charges_of_unlike_sites_e": {"Ba1": 1.44, "Ba2": 1.13, "Ba3": 1.43, "Ba4": 1.26}, "mean_basin_volumes_Å3": {"Ba": 30.7, "Sb": 59.4, "S": 37.6}, "electrons_outside_the_atoms_per_formula_unit": 0.15}, "structure": {"cell": {"a": 4.642, "b": 14.879, "c": 22.99}, "sites": [["Ba", "4a", 0, 0, 0], ["Ba", "4c", 0, 0.1687, 0.25], ["Ba", "8f", 0, 0.2725, 0.5846], ["Ba", "8f", 0, 0.457, 0.1621], ["Sb", "4c", 0, 0.8415, 0.25], ["S", "8f", 0, 0.0936, 0.1221], ["S", "8f", 0, 0.3624, 0.0407]], "relaxed_in": "r²SCAN+rVV10", "starting_structure": "a calculated one from the Alexandria database"}, "ground_state": {"method": "r²SCAN+rVV10", "program": "our DFT code", "energy_above_hull_meV_per_atom": 32, "magnetic_order": "ferromagnetic", "kind_of_order_is_decided_in_this_method": false}, "notes_on_the_results": {"notes": ["The density has maxima away from the nuclei, whose 0.15 electrons per formula unit belong to no atom.", "The remaining notes are on the crystal's structure and ground state.", "The magnetic order is undecided, since a rougher run with opposed spins, which are slight within the atomic spheres, ended near or below parallel spins and wasn't followed up.", "The ground state's bands, in r²SCAN+rVV10, touch or overlap only slightly, and that functional can close a real gap."]}, "run_times": {"this_property": ["Our DFT code, r²SCAN+rVV10 single point with Bader charges (22 atoms, 225 k-points, spin-polarised): 3.5 min on 16 vCPUs (Intel Xeon)."]}}